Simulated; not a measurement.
{"formula": "PdRhSe3", "space_group": "R-3", "property": "optical response and colour of a metal", "method": {"name": "r²SCAN", "program": "dft", "known_error": "In our tests on 21 metals, its reflectance near 633 nm missed the measured one by 4 percentage points in the median, but by 19 to 28 in copper, TiN and AuAl₂, and in an earlier test by 38 in VN."}, "notes": ["The spectrum is that of independent particles, without local fields or spin–orbit coupling. The free electrons' damping isn't calculated, but taken as 0.1 eV. The transitions between bands are smeared by 0.1 eV, and their lifetimes, which would smooth peaks and dips, are left out.", "A reflectance is a flat surface's at normal incidence, and the colour is that of its mirror reflection in daylight. They and ε are means over polarisations. The film is free-standing and has that mean ε, and the sunlight is AM1.5G. The sphere is far smaller than the wavelength, and a value for a range is a mean over photon energy. The dip is the lowest clear local minimum from 390 to 750 nm, and its place is only rough.", "The lowest plasmon is taken as the first energy at which ε₁ rises through zero with an ε₂ under 2, or under 5 if that zero is sharp. The strongest peak of energy loss can lie far higher. Over 8 eV ε₁ often grazes zero, so the plasmon can be many eV wide, and another zero could have counted. Its energy hasn't been tested against measurement."], "values": {"unscreened_plasma_energy_of_free_electrons_eV": 2.73, "polarisation_of_plasmon_and_onset": "none, as they are those of the mean ε", "lowest_plasmon_eV": 20.01, "interband_onset_eV": null, "reflectance_percent": {"450 nm": 53, "550 nm": 51, "633 nm": 54, "650 nm": 54}, "permittivity_at_633_nm": {"ε1": 0.35, "ε2": 21}, "dip_in_reflectance": {"wavelength_nm": 530, "reflectance_percent": 50}, "interband_ε2": {"0.5 eV": 50, "0.75 eV": 44, "1 eV": 34, "1.25 eV": 26, "1.5 eV": 23, "2 eV": 20, "3 eV": 15, "5 eV": 3.7}, "colour_CIELAB": {"L*": 77, "a*": 2, "b*": -1, "C*": 3}, "sunlight_absorbed_by_an_opaque_piece_percent": 44, "daylight_through_a_10_nm_film_percent": 25, "width_of_hyperbolic_range_eV": 0.0, "absorption_of_a_small_sphere_in_water_um2_per_um3": {"400 to 700 nm": 15, "700 to 1350 nm": 5.3}, "mean_interband_ε2_from_800_to_2500_nm": 34}, "structure": {"cell": {"a": 6.391, "c": 16.773}, "sites": [["Pd", "6c", 0, 0, 0.1501], ["Rh", "6c", 0, 0, 0.3476], ["Se", "18f", 0.006, 0.3054, 0.252]], "relaxed_in": "r²SCAN", "starting_structure": "a calculated one from the Alexandria database"}, "ground_state": {"method": "r²SCAN", "program": "dft", "energy_above_hull_meV_per_atom": 81, "magnetic_order": "none"}, "notes_on_the_results": {"notes": ["The free electrons' plasma energy is 2.73 eV (2.7 across c and 2.8 along c). The mean ε₁ first rises through zero at 0.52 eV, but with an ε₂ of 54 that is too damped to count as a plasmon. The lowest zero that is sharp, or has little loss, is the plasmon at 20.01 eV.", "The mean ε₂ of the transitions between bands is already over 1 at 0.3 eV, the lowest energy that is looked at, so no onset is given. A clear window, in which it stays under 1 just above the plasmon, is looked for only where the plasmon lies under 5 eV.", "At 633 nm, by axis, ε is 2.4 + 20i across c and −3.7 + 21i along c. Depending on the polarisation, it reflects 52% across c and 58% along c, a contrast of 6 points.", "Between 0.5 and 5 eV, a small sphere of it in water absorbs with its most prominent peak at 4.72 eV, where its cross-section for each volume is 114 μm² per μm³ and ε is −2.3 + 3.6i for the polarisation that absorbs most. The sphere's plasmon needs ε₁ near −3.5 and a small ε₂.", "From 1.63 eV to 2.58 eV, ε₁ is negative for one polarisation and positive for another, and that is the widest of several such stretches. But to count as hyperbolic it has to be larger in size than ε₂ in both, and no such range is 0.05 eV wide. Within that stretch it comes nearest at 2.41 eV, where ε is 3.4 + 18i across c and −3.4 + 18i along c."]}, "run_times": {"this_property": ["r²SCAN single point with independent-particle optics (10 atoms, 7×7×7 k-mesh, 162 bands, k·p interpolation between the k-points): 2.2 min on 4 vCPUs (AMD EPYC)."]}}